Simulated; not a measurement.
{"formula": "SrSn2Se3", "space_group": "P-3m1", "property": "spin–orbit splittings at the band edges", "method": {"name": "r²SCAN with spin–orbit coupling", "program": "dft", "known_error": "In our tests on 11 semiconductors with no atom heavier than tellurium, r²SCAN's split-off energies were typically 5% under the measured ones (in Carrier and Wei, arXiv:cond-mat/0403409), while its gaps are usually too narrow, and its spin splittings have had only one test against measurement (Sakano et al., arXiv:1205.3005)."}, "notes": ["The bands, and so the gap, were made self-consistent with spin–orbit coupling, with no atom moved.", "The crystal has an inversion, which with time reversal keeps every level twofold, so no band's spins are split."], "caution": "The crystal's structure or ground state is in some doubt; see the notes after the results.", "structure": {"cell": {"a": 4.311, "c": 10.581}, "sites": [["Sr", "1a", 0, 0, 0], ["Sn", "2d", "1/3", "2/3", 0.3386], ["Se", "1b", 0, 0, 0.5], ["Se", "2d", "1/3", "2/3", 0.8269]], "relaxed_in": "r²SCAN+rVV10", "starting_structure": "a calculated one from the Open Quantum Materials Database"}, "values": {"r²SCAN_gap_without_the_coupling_eV": 0.61, "r²SCAN_gap_with_the_coupling_eV": 0.55, "valence_top_at": "Γ", "conduction_bottom_at": "Γ", "valence_spin_splitting_meV": 0, "valence_spin_splitting_coefficient_α_eV_Å": 0, "conduction_spin_splitting_meV": 0, "conduction_spin_splitting_coefficient_α_eV_Å": 0}, "ground_state": {"method": "r²SCAN+rVV10", "program": "dft", "energy_above_hull_meV_per_atom": 71, "magnetic_order": "none"}, "notes_on_the_results": {"notes": ["Without the coupling, neither edge is a threefold level that lies clear of the other bands, so no split-off energy is given.", "The remaining notes are on the crystal's structure and ground state.", "Another structure of this formula, one from Alexandria in space group Immm, lies 15 meV per atom below the crystal.", "At its size, the gap in r²SCAN+rVV10 is typically 20 to 40% too narrow, by our tests, and can be under half the real one."]}, "run_times": {"this_property": ["r²SCAN single point, 2 runs (6 atoms): 7 s (81 k-points) and 9 s (243 k-points) on 4 vCPUs (Intel Xeon).", "r²SCAN single point with band energies, 2 runs (6 atoms, 144 k-points): 9 s (bands at 3 k-points) and 21 s (bands at 102 k-points) on 4 vCPUs (Intel Xeon).", "r²SCAN+SOC single point with band energies (6 atoms, 144 k-points, with a search for the band edges over many further k-points): 12 s on 16 vCPUs (Intel Xeon).", "Together these used 6.3 vCPU-minutes."]}}